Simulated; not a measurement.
{"formula": "NbVCo2Si2", "space_group": "Pm", "property": "effective masses", "method": {"name": "r²SCAN without spin–orbit coupling or phonons, as the bare bands' conductivity masses, averaged over each edge's carriers at 300 K", "program": "The DFT code and BoltzTraP2 26.3.1", "known_error": "We have no test on the edges of a gap that may lie between d levels, whose masses depend strongly on the functional."}, "notes": ["A carrier's mass is the harmonic mean over directions.", "The distance to the next band is the least at one k-point, among the states within 0.1 eV of the edge.", "Coordinates of k are in the reciprocal axes of the conventional cell.", "The remaining notes are on the crystal's structure and ground state.", "r²SCAN puts the magnetic metals Cr, Fe and Co too low in energy beside many of their compounds, so one that has been made can seem unstable, most of all where that element is among its competing phases.", "In an intermetallic compound, boride, carbide or silicide of a transition metal, the gap in r²SCAN can be too wide as well as too narrow."], "caution": "Some of these results are doubtful; see the notes after them.", "structure": {"cell": {"a": 7.775, "b": 3.885, "c": 11.655, "beta": 109.44}, "sites": [["Nb", "1a", 0, 0, 0], ["Nb", "1a", 0.2495, 0, 0.4973], ["Nb", "1a", 0.5023, 0, 0.0011], ["Nb", "1b", 0.124, 0.5, 0.7471], ["V", "1a", 0.7495, 0, 0.4987], ["V", "1b", 0.3763, 0.5, 0.2513], ["V", "1b", 0.6264, 0.5, 0.7485], ["V", "1b", 0.8758, 0.5, 0.2504], ["Co", "1a", 0.0528, 0, 0.6186], ["Co", "1a", 0.3169, 0, 0.1307], ["Co", "1a", 0.5682, 0, 0.6245], ["Co", "1a", 0.8156, 0, 0.1315], ["Co", "1b", 0.1857, 0.5, 0.3686], ["Co", "1b", 0.4434, 0.5, 0.8713], ["Co", "1b", 0.6866, 0.5, 0.3747], ["Co", "1b", 0.9301, 0.5, 0.8716], ["Si", "1a", 0.1255, 0, 0.2493], ["Si", "1a", 0.3822, 0, 0.7476], ["Si", "1a", 0.6277, 0, 0.2549], ["Si", "1a", 0.868, 0, 0.7458], ["Si", "1b", 0.2527, 0.5, 0.0034], ["Si", "1b", 0.5067, 0.5, 0.4992], ["Si", "1b", 0.7517, 0.5, 0.0021], ["Si", "1b", 0.991, 0.5, 0.4936]], "relaxed_in": "r²SCAN", "starting_structure": "a calculated one from the Open Quantum Materials Database"}, "values": {"electron_mass_mₑ": 0.42, "electron_masses_by_direction_mₑ": {"normal to the ab plane": 0.32, "along b": 0.49, "along a": 0.5}, "electron_density_of_states_mass_mₑ": 0.46, "effective_density_of_conduction_states_at_300_K_per_cm3": 7.7e+18, "conduction_bottom_at": "zone-boundary point k = (0, 0.5, 0.5)", "distance_to_the_next_conduction_band_eV": 0.09, "hole_mass_mₑ": 1.2, "hole_masses_by_direction_mₑ": {"at 5° from a": 1.1, "along b": 1.2, "at 5° from the normal to the ab plane": 1.4}, "hole_density_of_states_mass_mₑ": 2.6, "effective_density_of_valence_states_at_300_K_per_cm3": 1.1e+20, "valence_top_at": "zone-boundary point k = (0, 0.5, 0)", "distance_to_the_next_valence_band_eV": 0.0}, "ground_state": {"method": "r²SCAN", "program": "dft", "energy_above_hull_meV_per_atom": 56, "magnetic_order": "none"}, "notes_on_the_results": {"notes": ["The gap of these bands, 0.82 eV, is well under HSE06's with spin–orbit coupling, 1.44, but HSE06 can overstate the gaps of such compounds, so either may be the nearer."]}, "run_times": {"this_property": ["r²SCAN single point with band energies, 6 runs (24 atoms, 84 k-points): from 46 s (bands at 52 k-points) to 3.4 min (bands at 320 k-points) on 16 vCPUs (Intel Xeon), summing to 15 min.", "BoltzTraP2, band interpolation and Boltzmann transport (24 atoms, 14 bands, 798 irreducible k-points): 53 s on 4 vCPUs (AMD EPYC).", "Together these used 4.0 vCPU-hours."]}}